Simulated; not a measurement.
{"formula": "Fr2UF7", "space_group": "C2/c", "property": "altermagnetism and spin splitting", "method": {"name": "r²SCAN+U (U = 1 eV on uranium)", "program": "dft", "known_error": "Its classing of a given order agreed with a second analysis for all 137 antiferromagnets in our tests, so it is as sure as the calculated order and structure."}, "notes": ["These values belong to the calculated collinear order, which may well not be the real one, and another order would have others.", "The values leave out spin–orbit coupling.", "The remaining notes are on the crystal's structure and ground state.", "Nearly all the compounds of Fr from which the hull is built are copies of like elements' compounds, so a missing competing phase is likelier than usual.", "The moments on uranium are the spins alone, without the orbital moment, which opposes the spin and is usually as large or larger. The real moments on uranium, and their order, may be quite different, or they may vanish.", "In our tests on UO₂, CeO₂ and CeF₃, the gap in r²SCAN+U was about 1 to 3 eV too narrow (against the measured gaps in Chen and Kaltsoyannis, J. Phys. Chem. C 126, 11426, 2022; Lukens et al., Chemical Science, 2023; and Itoh et al., Journal of Luminescence, 2009).", "With spin–orbit coupling a gap in r²SCAN+U is usually too narrow, so it needn't be nearer the real one than the gap without.", "r²SCAN+U can choose the wrong magnetic order, or give one to a crystal that really has none."], "caution": "The crystal's structure or ground state is in some doubt; see the notes after the results.", "structure": {"cell": {"a": 14.512, "b": 7.438, "c": 8.355, "beta": 121.53}, "sites": [["Fr", "8f", 0.17, 0.0123, 0.1286], ["U", "4e", 0, 0.4612, 0.25], ["F", "4e", 0, 0.1605, 0.25], ["F", "8f", 0.0668, 0.3814, 0.0774], ["F", "8f", 0.1059, 0.3143, 0.7988], ["F", "8f", 0.1576, 0.3697, 0.465]], "relaxed_in": "r²SCAN+U (U = 1 eV on uranium)", "starting_structure": "a guess, made by putting other elements into another crystal's structure, with its cell estimated from like compounds, by learned potentials and a fit to DFT's volumes"}, "values": {"is_altermagnet": false, "largest_spin_moment_within_a_sphere_μB": 0.87}, "ground_state": {"method": "r²SCAN+U", "program": "dft", "energy_above_hull_meV_per_atom": 0, "magnetic_order": "antiferromagnetic", "kind_of_order_is_decided_in_this_method": false}, "notes_on_the_results": {"notes": ["In the calculated order, spins are opposed in all of the U–U pairs at 4.22 Å. The real crystal's pattern can be another.", "It isn't an altermagnet, since an inversion takes one spin's atoms to the other's, which makes the two spins' bands the same at every k-point. None of the orders that were searched is one.", "The remaining notes are on the crystal's structure and ground state.", "The magnetic order is undecided, since the lowest states are too close to rank with confidence."]}}